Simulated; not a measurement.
{"step": "Al(C2H5)2* → Al(C2H5)* + C2H5*", "face": "RuAl(110)", "about": "Part of a network of reactions for the thermal atomic layer deposition of RuAl on itself. The slab was cut from the crystal at rev-vdW-DF2's lattice (a = 2.993 Å), and is 6.3 Å thick, with its lowest 50% of atoms held and Al and Ru outermost. In rev-vdW-DF2 its surface energy is 42% above that of the lowest face that was tried, (100), at chemical potentials midway between those of the film's equilibria with its two neighbouring solids. In rev-vdW-DF2's tests of this slab with Cl, CO and an adatom, a finer k-mesh than the energies' moved an energy of adsorption by up to 0.007 eV (0.4%), a wider cell (where the site was the same) by 0.01 eV (0.6%), and more held layers by 0.05 eV (2.7%), where the percentages are of those energies' mean size. The clean slab has no moment in rev-vdW-DF2, but r²SCAN+rVV10 has a magnetic state that is 1 meV an atom lower, which isn't used.", "method": "Plane-wave PAW DFT in our DFT code. rev-vdW-DF2 made the structures and vibrations, from starts that learned potentials proposed, and r²SCAN+rVV10, optB88-vdW and RPBE are single points on those structures. optB88-vdW is close kin to rev-vdW-DF2, so their agreement shows little, and RPBE has no dispersion, so it binds large fragments too weakly. A star marks what is adsorbed. Each fragment is alone in its cell on a clean face, where a film that grows is crowded and rough. Energies are electronic, with no zero-point energy unless they say so. The slab is Al32Ru32, with its lowest 32 atoms held, in a cell of 1.01 nm² by 25 Å, with a dipole correction. Its k-mesh is 2×2 shifted for structures and 3×3 for energies, which are extrapolated from a Gaussian smearing of 0.2 eV. Each energy had a search for lower electronic states. rev-vdW-DF2's also tested for a magnet, and the other methods have spin only where it found one. Wavenumbers are with the slab held still, so by the reduced mass the stretch of a bond to one of its atoms is too low, by up to about half where that atom is much the lighter. Reactants and products are each at their lowest found, and apart, from runs that aren't among those timed here. Atoms count as bonded within 1.22 times the sum of their covalent radii plus 0.1 Å, and hollows of different stacking aren't told apart.", "search": "The learned potential PET-MAD began 18 scans and 40 guesses with the bonds half made, and refined the lowest, which it also tried at 24 other places. Another learned potential climbed from 32 copies of the lowest tops. DFT tried 3 of the lowest paths, and a lower one may exist. Moves between sites and conformers are taken to be faster than the step. One calculator jumped between all these structures, which is the likely cause of any warning on its trajectory's energy.", "known_errors": ["Against 15 barriers of small molecules on Ru, Rh, Ir and NiAl, derived from measurements (three are those of functionals that match molecular beams, one of them RPBE), the mean absolute error was 0.41 eV (46% of the mean size) in rev-vdW-DF2, 0.50 (55%) in r²SCAN+rVV10, 0.35 (39%) in optB88-vdW and 0.16 (18%) in RPBE. On average rev-vdW-DF2 put the 7 from the gas 0.56 eV (77%) too low, the 5 splittings on the surface 0.29 eV (31%) too low and the 3 recombinations 0.28 eV (22%) too high. In rev-vdW-DF2, 29 differences between them of over 0.2 eV (0.87 on average) were 58% off, and 86% had the right sign. So rev-vdW-DF2 missed our pass mark (0.2 eV and 25%, with differences under 50% off and 85% right in sign). RPBE met it. Trends between faces are barely tested. No measured case had a halogen, a precursor or a large ligand, or was on Mo or a silicide.", "In all 26 whole reactions that were checked against tabulated enthalpies (of metal halides, carbonyls and RuO₄), all four methods put the way from the gaseous precursor to the film too far uphill, by a mean 1.6 to 1.9 eV a molecule (47% to 57% of the mean size). Their spread doesn't show this error, and how it's shared among the steps is unknown.", "A random 162 steps were searched again on PET-MAD alone, about three times as hard and from another seed. In rev-vdW-DF2 its top was over 0.1 eV lower (about 14% of a typical barrier) in 24, and that much higher in 11. Only 10 of the lower ones were converged saddles that lead to the products, and those were at most 0.5 eV lower.", "As a test of the program alone, VASP made r²SCAN+rVV10 single points on the same structures for 1099 steps of smaller fragments without spin. Its barriers differed from our DFT code's by a mean 0.004 eV (0.6% of their mean size), and by at most 0.03."], "outcome": "The top is a saddle that was converged on DFT's forces, with a negative curvature along its mode. DFT relaxations from its two sides gave the structures before and after it. Those could stop at 0.05 eV/Å, so either may be a shelf and no true minimum.", "top_above_the_reactants_eV": {"rev-vdW-DF2": 0.0, "r²SCAN+rVV10": 0.02, "optB88-vdW": 0.01, "RPBE": 0.03, "range": "0.03 eV, of values near zero (0.02 eV without RPBE)"}, "reaction_energy_eV": {"rev-vdW-DF2": -0.35, "r²SCAN+rVV10": -0.44, "optB88-vdW": -0.21, "RPBE": -0.24, "range": "0.23 eV, 74% of their mean size (0.23 eV without RPBE)", "signs": "agree"}, "rates": {"about": "By transition-state theory, at kT/h over the highest in free energy of the top and the two sides, with no tunnelling, diffusion or count of equivalent paths. Where two fragments meet, a constant is per site, and is to be multiplied by both coverages. The adsorbate's atoms vibrate harmonically on a rigid slab, with imaginary modes and those under 50 cm⁻¹ raised to that, which understates the entropy of what is loosely bound.", "°C": [200, 300, 400], "forward": {"rev-vdW-DF2_zero_point_change_to_the_top_eV": -0.01, "rev-vdW-DF2_prefactor_over_the_top_at_300_°C_per_s": "1.9e+12", "log10_rate_constant_per_s": {"rev-vdW-DF2": [12.4, 12.4, 12.4], "r²SCAN+rVV10": [12.2, 12.2, 12.2], "optB88-vdW": [12.3, 12.3, 12.3], "RPBE": [12.0, 12.1, 12.1], "range": [0.4, 0.3, 0.3], "range_without_RPBE": [0.2, 0.2, 0.2]}}, "backward": {"rev-vdW-DF2_zero_point_change_to_the_top_eV": 0.05, "rev-vdW-DF2_prefactor_over_the_top_at_300_°C_per_s": "5.4e+12", "log10_rate_constant_per_s": {"rev-vdW-DF2": [8.5, 9.3, 9.8], "r²SCAN+rVV10": [7.3, 8.3, 9.0], "optB88-vdW": [9.9, 10.4, 10.8], "RPBE": [9.3, 10.0, 10.4], "range": [2.6, 2.1, 1.8], "range_without_RPBE": [2.6, 2.1, 1.8]}}}, "in_rev-vdW-DF2": {"apart": {"Al(C2H5)2*": "Al to 2 Al and 2 Ru; C to 1 Ru", "Al(C2H5)*": "Al to 2 Al and 2 Ru", "C2H5*": "C to 1 Al and 2 Ru; H to 1 Ru (×2); C to 1 Ru"}, "along_the_path": {"before": {"eV_against_the_top_on_the_structures_mesh": -0.01, "parting_Al1–C9_Å": 2.19, "bonded": "Al to 2 Al and 2 Ru; C to 1 Ru"}, "top": {"eV_against_the_top_on_the_structures_mesh": 0.0, "parting_Al1–C9_Å": 2.37, "bonded": "Al to 2 Al and 2 Ru; C to 1 Ru"}, "after": {"eV_against_the_top_on_the_structures_mesh": -0.21, "parting_Al1–C9_Å": 3.09, "bonded": "Al to 2 Al and 2 Ru; C to 2 Ru; H to 1 Ru"}}, "at_the_top": {"bonds_to_the_slab_Å": {"Al1–Ru(s)": [2.43, 2.48], "Al1–Al(s)": [2.82, 2.95], "C9–Ru(s)": [2.29]}, "own_bonds_Å": {"Al1–C2": 1.98, "C2–C5": 1.54, "Al1–C9": 2.37, "C9–C12": 1.54}, "bader_charge_e": 0.74, "bader_charges_e": {"Al1": 1.84, "C2": -0.65, "C5": 0.02, "C9": -0.38, "C12": 0.02}, "work_function_eV": {"clean": 4.91, "with_it": 4.41}, "d_band_centre_of_the_bonded_atoms_when_clean_eV": -0.83, "largest_move_of_a_slab_atom_Å": 0.22, "wavenumbers_cm-1": "41i 42 53 80 107 129 161 176 205 220 242 248 293 379 539 596 625 870 900 930 940 962 964 1137 1153 1184 1208 1362 1367 1381 1397 1414 1431 1437 1452 2784 2882 2884 2908 2929 2932 2959 2960 2969 2983", "structure_Å": "Al1 0.00 0.00 1.96; C2 -0.76 -0.20 3.77; H3 0.01 0.01 4.54; H4 -1.07 -1.25 3.91; C5 -1.97 0.74 3.95; H6 -1.69 1.80 3.83; H7 -2.42 0.64 4.95; H8 -2.76 0.53 3.21; C9 1.56 1.73 2.36; H10 2.03 2.73 2.19; H11 0.70 2.00 3.01; C12 2.55 0.87 3.15; H13 3.52 0.79 2.63; H14 2.21 -0.17 3.30; H15 2.74 1.30 4.15; Al(s) -1.57 1.21 -0.05; Al(s) 1.83 -1.21 -0.02; Ru(s) 1.05 1.28 0.18; Ru(s) -0.78 -1.30 -0.01"}}, "run_times": ["a search for a fragment's poses with the learned potential PET-MAD (79 atoms): 910 s on 16 vCPUs (Intel Xeon).", "a search for a step's saddles with the learned potential PET-MAD (79 atoms): 714 s on 16 vCPUs (Intel Xeon).", "rev-vdW-DF2 search for a saddle and its ends in our DFT code, with the learned potential PET-MAD choosing the steps, 2 runs (79 atoms): 793 to 1,755 s each on 16 vCPUs (Intel Xeon).", "rev-vdW-DF2 relaxation of a slab in our DFT code (64 atoms): 22 s on 16 vCPUs (AMD EPYC).", "rev-vdW-DF2 single point on a slab in our DFT code, with a search for lower electronic states, 3 runs (64 to 79 atoms): 15 to 615 s each on 16 vCPUs (AMD EPYC, Intel Xeon).", "r²SCAN+rVV10 single point on a slab in our DFT code, with a search for lower electronic states, 2 runs (64 to 79 atoms): 202 to 300 s each on 16 vCPUs (Intel Xeon).", "optB88-vdW single point on a slab in our DFT code, with a search for lower electronic states, 2 runs (64 to 79 atoms): 29 to 100 s each on 16 vCPUs (AMD EPYC, Intel Xeon).", "RPBE single point on a slab in our DFT code, with a search for lower electronic states, 2 runs (64 to 79 atoms): 24 to 36 s each on 16 vCPUs (AMD EPYC).", "searches for saddles and their ends with a learned potential, and not DFT (79 atoms): 23 s on one shared H100.", "rev-vdW-DF2 force constants of an adsorbate by finite differences in our DFT code, 3 runs (79 atoms): 232 to 1,079 s each on 16 vCPUs (AMD EPYC, Intel Xeon)."]}